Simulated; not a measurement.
{"formula": "K4NiBr6", "space_group": "R-3c", "property": "magnetic ordering temperature, exchange couplings and magnons", "method": {"name": "r²SCAN+U+rVV10 (U = 2.4 eV on Ni) fit to collinear orders' energies, with a classical Monte Carlo", "program": "The DFT code and UppASD 6.0.2", "known_error": "On oxides and fluorides with a U it was mostly too low, and came within a quarter of the measured ordering temperature for 7 of 9 in our first test but only 1 of 11 in a second, where it gave 0.1 to 2 times the measured one, and it was far too high for a ferromagnetic iodide."}, "notes": ["These values belong to the calculated collinear order, which may well not be the real one, and another order would have others.", "The couplings are from the energies of collinear orders, with the relaxed crystal held. 10 runs were made, in cells of up to 44 atoms. The k-meshes have 8 to 27 points.", "The model leaves out anisotropy, which can hold a collinear order against a small gain.", "The Curie–Weiss temperature is much rougher than an ordering temperature, and can have the wrong sign where couplings compete.", "A coupling's neighbours are the number of such pairs that an atom of its first site has, on average.", "With the same couplings, quantum spins S would have mean-field and Curie–Weiss temperatures (S + 1)/S times as large as these classical ones.", "With a U the couplings and magnons may still be too strong. Classical spins order too low, which can hide that in the temperature.", "The remaining notes are on the crystal's structure and ground state.", "In our tests on five chlorides and bromides, the gap in r²SCAN with a U was up to 1.5 eV too narrow.", "r²SCAN+U+rVV10 can choose the wrong magnetic order, or give one to a crystal that really has none."], "caution": "Some of these results are doubtful; see the notes after them.", "values": {"curie_temperature_K": null, "mean_field_temperature_K": null, "curie_weiss_temperature_K": -4.1, "model_keeps_the_order": false, "magnon_bandwidth_meV": null, "mean_spins_with_what_they_induce_μB": {"Ni": 2.0}, "chief_couplings": [{"pair": "Ni–Ni", "distance_Å": 7.58, "neighbours": 6, "J_meV": -0.03}, {"pair": "Ni–Ni", "distance_Å": 7.68, "neighbours": 2, "J_meV": -0.04}, {"pair": "Ni–Ni", "distance_Å": 8.78, "neighbours": 6, "J_meV": -0.13}]}, "structure": {"cell": {"a": 12.359, "c": 15.368}, "sites": [["K", "6a", 0, 0, 0.25], ["K", "18e", 0.3774, 0, 0.25], ["Ni", "6b", 0, 0, 0], ["Br", "36f", 0.0311, 0.1865, 0.4021]], "relaxed_in": "r²SCAN+U+rVV10 (U = 2.4 eV on Ni)", "starting_structure": "a guess, made by putting other elements into another crystal's structure, and relaxing or resizing it with learned potentials"}, "ground_state": {"method": "r²SCAN+U+rVV10", "program": "dft", "energy_above_hull_meV_per_atom": 10, "magnetic_order": "ferromagnetic", "kind_of_order_is_decided_in_this_method": false}, "notes_on_the_results": {"notes": ["They are fitted to E = −Σ J e·e over pairs of unit vectors, so a positive J favours parallel spins. There are 3 couplings, out to 8.8 Å, which take in those of longer bonds. The fit misses the energies by 0.00 meV per spin, where those energies span 0.92 meV per spin. One of the orders lies 0.92 meV per spin below the calculated order.", "All of one atom's couplings add up to: Ni −1.06 meV.", "Cooled in UppASD, the model ends in a spiral or canted state, 0.92 meV per spin below this order. In that state the Ni–Ni pairs at 7.58 Å that are parallel in this order have a mean cosine of 0.00, and the Ni–Ni pairs at 8.78 Å that are parallel in this order have a mean cosine of −1.00.", "In a classical Monte Carlo (UppASD) the cooled state orders at 2.2 K, against 3.0 K in mean field. Since that state isn't the collinear order that was calculated, neither of its temperatures is given as a value. In one direction the order has next to no stiffness, so the Monte Carlo's figure depends much on the shape of the sample that was simulated, and isn't given as a value.", "The remaining notes are on the crystal's structure and ground state.", "The magnetic order is undecided, since the lowest states are too close to rank with confidence. The spins lie 7.6 Å or more apart and hardly couple, so they would be paramagnetic at all but the lowest temperatures.", "The gap depends on the order: in r²SCAN+U+rVV10 and on the same k-points, another state, with opposed spins and no net moment, has a gap that is 0.08 eV wider."]}, "run_times": {"this_property": ["r²SCAN+U+rVV10 single point, 10 runs (spin-polarised): from 13 s (22 atoms, 3×3×3 k-mesh) to 42 s (44 atoms, 8 k-points) on 16 vCPUs, summing to 3.9 min.", "UppASD, classical Heisenberg Monte Carlo temperature scan with the model's ground state (2 spins and 14 couplings per cell, supercells of some thousands of spins): 21 s on 16 vCPUs (Intel Xeon).", "Together these used 68 vCPU-minutes."]}}